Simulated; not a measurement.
{"series": "A molecule breaks one of a surface atom's bonds (the etchant: H₂O; the proton's relay: none; the surface: amorphous Si₂N₂O with 1.7 NH₂, 3.4 OH and 3.4 NH per nm²; the site: 1; the bond: to *NH (a back bond); the atom's bonds to the solid: 3)", "what_changes": "the atom's end groups", "about": "These values are gathered from the members' own records, and the series may have further members that aren't given here. A pair of members is compared in the methods that have both. The methods disagree on it if two put it in opposite orders, each by more than any stated margin, and it's otherwise too close to tell if one is within that margin. Signs are counted likewise. A percentage is null where the mean size is within the margin. Agreement between methods doesn't show that they're right.", "quantities": [{"quantity": "the barrier from the lowest earlier minimum on the surface to the saddle, in eV", "methods_and_checks": ["Plane-wave PAW DFT on slabs in VASP 6.6.1, with no zero-point terms. A learned potential proposed the structures, r²SCAN+rVV10 converged them, and any other method is a single point on those. Where 17 saddles from the same search were set against experiments, mostly for small molecules on silicon and metals, r²SCAN+rVV10's energy from the gas was off by 0.38 eV on average (70% of their mean size), and too low in 16. Against seven measured activation energies of eliminations from silanes, halodisilanes and germanes in the gas, r²SCAN+rVV10 with zero-point terms was off by 0.18 eV on average (8%), and missed our mark on the changes between like reactions (0.28 eV off, or about 100% of their mean size). On those molecules ωB97M-V (7%) and CCSD(T) (5%) met our marks. The highest step of one atom's removal didn't predict the measured activation energies of eight whole etches of Si and SiO₂, and missed our mark. Three of those, all by halogens or their atoms, had a stage for which no path to a stable product was found, and the other five were off by 0.8 eV on average (about 80%). These checks, and any counts of repeated searches, are from calculations in our DFT code, another code. The quickest 26 of 28 steps that were searched afresh in both codes had the same sort of outcome, though in one a search found only a part of the path. Their r²SCAN+rVV10 barriers and other energies differed by a mean 0.018 eV (under 2%), and by at most 0.05 eV but for two reaction energies (0.13 and 0.28 eV), whose searches probably found different products. The other 2 weren't compared. RPBE has no dispersion term, so can put a state that dispersion binds, as it does a large adsorbed molecule, far too high. The methods' agreement is therefore also counted without it."]}, {"quantity": "the largest rise on the whole way from the reactants to the products, any desorption included, in eV", "methods_and_checks": ["Plane-wave PAW DFT on slabs in VASP 6.6.1, with no zero-point terms. A learned potential proposed the structures, r²SCAN+rVV10 converged them, and any other method is a single point on those. Where 17 saddles from the same search were set against experiments, mostly for small molecules on silicon and metals, r²SCAN+rVV10's energy from the gas was off by 0.38 eV on average (70% of their mean size), and too low in 16. Against seven measured activation energies of eliminations from silanes, halodisilanes and germanes in the gas, r²SCAN+rVV10 with zero-point terms was off by 0.18 eV on average (8%), and missed our mark on the changes between like reactions (0.28 eV off, or about 100% of their mean size). On those molecules ωB97M-V (7%) and CCSD(T) (5%) met our marks. The highest step of one atom's removal didn't predict the measured activation energies of eight whole etches of Si and SiO₂, and missed our mark. Three of those, all by halogens or their atoms, had a stage for which no path to a stable product was found, and the other five were off by 0.8 eV on average (about 80%). These checks, and any counts of repeated searches, are from calculations in our DFT code, another code. The quickest 26 of 28 steps that were searched afresh in both codes had the same sort of outcome, though in one a search found only a part of the path. Their r²SCAN+rVV10 barriers and other energies differed by a mean 0.018 eV (under 2%), and by at most 0.05 eV but for two reaction energies (0.13 and 0.28 eV), whose searches probably found different products. The other 2 weren't compared. RPBE has no dispersion term, so can put a state that dispersion binds, as it does a large adsorbed molecule, far too high. The methods' agreement is therefore also counted without it."]}, {"quantity": "the saddle's energy from the gas, in eV", "methods_and_checks": ["Plane-wave PAW DFT on slabs in VASP 6.6.1, with no zero-point terms. A learned potential proposed the structures, r²SCAN+rVV10 converged them, and any other method is a single point on those. Where 17 saddles from the same search were set against experiments, mostly for small molecules on silicon and metals, r²SCAN+rVV10's energy from the gas was off by 0.38 eV on average (70% of their mean size), and too low in 16. Against seven measured activation energies of eliminations from silanes, halodisilanes and germanes in the gas, r²SCAN+rVV10 with zero-point terms was off by 0.18 eV on average (8%), and missed our mark on the changes between like reactions (0.28 eV off, or about 100% of their mean size). On those molecules ωB97M-V (7%) and CCSD(T) (5%) met our marks. The highest step of one atom's removal didn't predict the measured activation energies of eight whole etches of Si and SiO₂, and missed our mark. Three of those, all by halogens or their atoms, had a stage for which no path to a stable product was found, and the other five were off by 0.8 eV on average (about 80%). These checks, and any counts of repeated searches, are from calculations in our DFT code, another code. The quickest 26 of 28 steps that were searched afresh in both codes had the same sort of outcome, though in one a search found only a part of the path. Their r²SCAN+rVV10 barriers and other energies differed by a mean 0.018 eV (under 2%), and by at most 0.05 eV but for two reaction energies (0.13 and 0.28 eV), whose searches probably found different products. The other 2 weren't compared. RPBE has no dispersion term, so can put a state that dispersion binds, as it does a large adsorbed molecule, far too high. The methods' agreement is therefore also counted without it."], "agreement": {"margin": 0.03, "all methods but RPBE": {"on_each_pair's_order": {"agree": 1, "disagree": 0}}, "all methods": {"on_each_pair's_order": {"agree": 1, "disagree": 0}}, "HSE06-D3(BJ) against r²SCAN+rVV10": {"on_each_pair's_order": {"agree": 1, "disagree": 0}, "mean_difference": 0.105, "mean_absolute_difference_as_percent_of_the_mean_size": 13.5}, "rev-vdW-DF2 against r²SCAN+rVV10": {"on_each_pair's_order": {"agree": 1, "disagree": 0}, "mean_difference": -0.02, "mean_absolute_difference_as_percent_of_the_mean_size": 2.6}, "RPBE against r²SCAN+rVV10": {"on_each_pair's_order": {"agree": 1, "disagree": 0}, "mean_difference": 0.465, "mean_absolute_difference_as_percent_of_the_mean_size": 60.0}}}, {"quantity": "the adsorption energy, in eV"}, {"quantity": "the reaction energy, in eV", "methods_and_checks": ["Plane-wave PAW DFT on slabs in VASP 6.6.1, with no zero-point terms. A learned potential proposed the structures, r²SCAN+rVV10 converged them, and any other method is a single point on those. Where 17 saddles from the same search were set against experiments, mostly for small molecules on silicon and metals, r²SCAN+rVV10's energy from the gas was off by 0.38 eV on average (70% of their mean size), and too low in 16. Against seven measured activation energies of eliminations from silanes, halodisilanes and germanes in the gas, r²SCAN+rVV10 with zero-point terms was off by 0.18 eV on average (8%), and missed our mark on the changes between like reactions (0.28 eV off, or about 100% of their mean size). On those molecules ωB97M-V (7%) and CCSD(T) (5%) met our marks. The highest step of one atom's removal didn't predict the measured activation energies of eight whole etches of Si and SiO₂, and missed our mark. Three of those, all by halogens or their atoms, had a stage for which no path to a stable product was found, and the other five were off by 0.8 eV on average (about 80%). These checks, and any counts of repeated searches, are from calculations in our DFT code, another code. The quickest 26 of 28 steps that were searched afresh in both codes had the same sort of outcome, though in one a search found only a part of the path. Their r²SCAN+rVV10 barriers and other energies differed by a mean 0.018 eV (under 2%), and by at most 0.05 eV but for two reaction energies (0.13 and 0.28 eV), whose searches probably found different products. The other 2 weren't compared. RPBE has no dispersion term, so can put a state that dispersion binds, as it does a large adsorbed molecule, far too high. The methods' agreement is therefore also counted without it."], "agreement": {"margin": 0.03, "all methods but RPBE": {"on_each_pair's_order": {"agree": 0, "disagree": 0, "too_close_to_tell": 1}}, "all methods": {"on_each_pair's_order": {"agree": 0, "disagree": 0, "too_close_to_tell": 1}}, "HSE06-D3(BJ) against r²SCAN+rVV10": {"on_each_pair's_order": {"agree": 0, "disagree": 0, "too_close_to_tell": 1}, "mean_difference": 0.155, "mean_absolute_difference_as_percent_of_the_mean_size": 14.7}, "rev-vdW-DF2 against r²SCAN+rVV10": {"on_each_pair's_order": {"agree": 0, "disagree": 0, "too_close_to_tell": 1}, "mean_difference": 0.18, "mean_absolute_difference_as_percent_of_the_mean_size": 17.1}, "RPBE against r²SCAN+rVV10": {"on_each_pair's_order": {"agree": 0, "disagree": 0, "too_close_to_tell": 1}, "mean_difference": 0.745, "mean_absolute_difference_as_percent_of_the_mean_size": 70.6}}}]}